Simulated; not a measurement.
{"formula": "YFeAl11", "space_group": "C2/m", "property": "magnetic ground state among collinear orders", "method": {"name": "r²SCAN", "program": "dft", "known_error": "On metals of V to Ni other than oxides and halides in our tests, it told rightly whether a magnet has a net moment or is an antiferromagnet in 82 of 96, made strong magnets' net moments 14% too large on average, and gave moments to 13 of 22 that have no magnetic order. Its competing phases and elements may have used any of our builds. Put on one zero, their energies agreed within 0.13 meV per atom in nine of ten, but about one magnetic run in fifty ended in another state."}, "notes": ["The moments are spins alone, and a site's is that within a sphere whose radius is about 0.4 of its atom's shortest bond.", "r²SCAN puts the magnetic metals Cr, Fe and Co too low in energy beside many of their compounds, so one that has been made can seem unstable, most of all where that element is among its competing phases.", "Plain r²SCAN's moments in the antiferromagnetic metals that we tested were about right where the measured ones are large, but 1 to 2 μB too high where those are about 2 μB or less. Plain r²SCAN also gives moments, small or large, to many metals that have no magnetic order."], "caution": "Some of these results are doubtful; see the notes after them.", "values": {"magnetic_order": "antiferromagnetic", "kind_of_order_is_decided_in_this_method": true, "net_moment_μB_per_formula_unit": 0.0, "site_moments_μB": {"Fe": [1.71, -1.71]}, "list_of_orders": [{"order": "the ground state's order (spins opposed in none of the Fe–Fe pairs at 5.12 Å, all at 6.78 Å and all at 7.03 Å)", "energy_meV_per_magnetic_atom": -51}, {"order": "spins opposed in all of the Fe–Fe pairs at 5.12 Å, half at 6.78 Å and all at 7.03 Å", "energy_meV_per_magnetic_atom": -21}, {"order": "spins opposed in all of the Fe–Fe pairs at 5.12 Å, half at 6.78 Å and none at 7.03 Å", "energy_meV_per_magnetic_atom": -15.6}, {"order": "spins opposed in none of the Fe–Fe pairs at 5.12 Å, none at 6.78 Å and all at 7.03 Å (1.3 μB on Fe)", "energy_meV_per_magnetic_atom": -5.4}, {"order": "parallel spins", "energy_meV_per_magnetic_atom": 0}]}, "structure": {"cell": {"a": 5.133, "b": 12.556, "c": 7.049, "beta": 110.1}, "sites": [["Y", "2a", 0, 0, 0], ["Fe", "2d", 0, 0.5, 0.5], ["Al", "2c", 0, 0, 0.5], ["Al", "4e", 0.25, 0.25, 0], ["Al", "8j", 0.1065, 0.3925, 0.2284], ["Al", "8j", 0.1909, 0.1727, 0.3604]], "relaxed_in": "r²SCAN", "starting_structure": "a calculated one from the Alexandria database"}, "ground_state": {"method": "r²SCAN", "program": "dft", "energy_above_hull_meV_per_atom": 59}, "notes_on_the_results": {"notes": ["By their coarse meshes of k-points, the list's energies can be several meV off.", "Spins are parallel out to 5.13 Å, and opposed in all of the Fe–Fe pairs at 6.78 Å and in all at 7.05 Å.", "This is the lowest state found from 11 collinear starts. The list's distances and energies, per Fe, are from rougher runs with fewer k-points, on the structure relaxed from parallel spins. With the two compared states relaxed and with the full k-points, this state lies 49 meV per Fe below parallel spins. The list leaves out further states, from −5.2 up."]}}